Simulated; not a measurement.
{"formula": "LaSeS", "space_group": "I4/mmm", "property": "relaxed structure and formation energy", "method": {"name": "r²SCAN", "program": "dft", "known_error": "On compounds other than oxides and halides in our tests, it missed measured formation enthalpies by 0.06 eV per atom and volumes by 1.6% on average. Its competing phases and elements may have used any of our builds. Put on one zero, their energies agreed within 0.13 meV per atom in nine of ten, but about one magnetic run in fifty ended in another state."}, "notes": ["A learned potential took the relaxation's first steps, and DFT finished it. No distortion of lower symmetry was looked for, except any that an order of spins or orbitals brings, so the crystal may be unstable against one.", "The hull is built from a list of measured and predicted phases of these elements, in the same method. Most of those were relaxed by a learned potential and then loosely by DFT, which in a few left the potential's cell as it was.", "The states at the Fermi level are averaged over about 0.1 eV.", "The formation energy is relative to double hcp La, trigonal Se and orthorhombic S₈."], "structure": {"cell": {"a": 4.141, "c": 16.948}, "sites": [["La", "4e", 0, 0, 0.1429], ["Se", "4c", 0, 0.5, 0], ["S", "4e", 0, 0, 0.316]], "relaxed_in": "r²SCAN", "before_relaxation": {"source": "a calculated one from the Alexandria database", "space_group": "I4/mmm", "cell": {"a": 4.125, "c": 17.042}, "sites": [["La", "4e", 0, 0, 0.1444], ["Se", "4c", 0, 0.5, 0], ["S", "4e", 0, 0, 0.3163]]}}, "values": {"formation_energy_eV_per_atom": -2.051, "energy_above_hull_meV_per_atom": 49, "cohesive_energy_eV_per_atom": 5.19, "band_gap_eV": 0.0, "states_at_fermi_level_per_eV_per_atom": 0.17, "unenhanced_sommerfeld_coefficient_mJ_per_K2_per_mol_of_atoms": 0.39, "density_g_per_cm3": 5.71, "volume_Å3_per_atom": 24.22, "magnetic_order": "none", "dimensions_of_bonding": 3, "is_polar": false, "nearest_neighbours_Å": {"La–S": 2.93, "Se–Se": 2.93}, "neighbours": {"La": "5 S (1 at 2.93 and 4 at 3.01 Å) and 4 Se at 3.19 Å", "Se": "4 Se at 2.93 Å and 4 La at 3.19 Å", "S": "5 La (1 at 2.93 and 4 at 3.01 Å)"}, "lowest_mixture_of_other_formulas": [{"formula": "LaS2", "space_group": "Pnma", "share_of_atoms": 0.5, "formation_energy_eV_per_atom": -2.15, "structure_is_from": "the Materials Project"}, {"formula": "LaSe2", "space_group": "P2_1/c", "share_of_atoms": 0.5, "formation_energy_eV_per_atom": -2.02, "structure_is_from": "the Materials Project"}], "energy_above_that_mixture_meV_per_atom": 34}, "notes_on_the_results": {"notes": ["Through its 4 Se and 5 S, La shares faces with 5 La, edges with 4 La, and corners with 8 La.", "The crystal lies 49 meV per atom above another structure of this formula, one from the Materials Project in space group P2_1/c. That structure has a formation energy of −2.100 eV per atom and 24.6 Å³ per atom, and is listed with 12 atoms in its primitive cell. On its own mesh of k-points, that structure's gap is 0.2 eV in r²SCAN (a full calculation, which looks between those k-points, may find it up to 1 eV narrower, or closed).", "No lower state came from starting with parallel spins. The first, coarse run had moments, which died in the relaxation."]}, "run_times": {"relaxation_and_ground_state": ["The learned potential PET-MAD, first guess at the structure, which DFT may not use (6 atoms): 13 s on 4 vCPUs (Intel Xeon).", "r²SCAN single point, 5 runs (6 atoms): from 8 s (243 k-points, light settings) to 15 s (576 k-points) on 4 vCPUs (Intel Xeon), summing to 57 s.", "r²SCAN relaxation, 3 runs (6 atoms): from 7 s to 8 s (both of those: 243 k-points, spin-polarised, 5 steps) on 16 vCPUs (AMD EPYC), summing to 22 s.", "r²SCAN single point with band energies (6 atoms, 400 k-points, bands at 157 k-points): 24 s on 4 vCPUs (Intel Xeon).", "Together these used 12 vCPU-minutes."]}}